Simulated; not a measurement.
{"formula": "Rb2Np2ZrS6", "space_group": "C2/m", "property": "band gap", "method": {"name": "HSE06, without phonons or spin–orbit coupling", "program": "dft", "known_error": "We have no test on such magnets, and in our tests on four magnetic dioxides of actinides HSE06 missed the measured gap by 0.3 eV on average."}, "notes": ["The least direct gap is taken within one spin.", "HSE06 with spin–orbit coupling isn't set up here for magnets.", "Spin–orbit coupling, which is left out, splits a partly filled f shell, and may change this gap markedly.", "Coordinates of k are in the reciprocal axes of the conventional cell.", "The remaining notes are on the crystal's structure and ground state.", "A partly filled 5f shell has several states in r²SCAN, and a calculation can end in one that is up to 0.1 eV per atom above the lowest, with another gap and another ranking of the magnetic orders.", "The ground state's moments on neptunium are the spins alone, without the orbital moments that spin–orbit coupling brings. The real moments on neptunium, and their order, may be quite different, or they may vanish.", "r²SCAN puts the filled 5f levels of neptunium too high and the empty ones too low, so the real gap may be much wider than r²SCAN's.", "The ground state's two gaps alone don't show whether spin–orbit coupling has inverted the bands.", "r²SCAN+rVV10 can choose the wrong magnetic order, or give one to a crystal that really has none."], "caution": "The crystal's structure or ground state is in some doubt; see the notes after the results.", "structure": {"cell": {"a": 6.947, "b": 11.907, "c": 8.075, "beta": 106.9}, "sites": [["Rb", "4g", 0, 0.1706, 0], ["Np", "4h", 0, 0.334, 0.5], ["Zr", "2c", 0, 0, 0.5], ["S", "4i", 0.2454, 0, 0.3113], ["S", "8j", 0.2206, 0.1565, 0.689]], "relaxed_in": "r²SCAN+rVV10", "starting_structure": "a calculated one from the Alexandria database"}, "values": {"band_gap_eV": 1.14, "gap_type": "indirect", "valence_top_at": "Γ", "conduction_bottom_at": "zone-boundary point k = (0, 1, 0)", "least_direct_gap_eV": 1.43, "least_direct_gap_at": "zone-boundary point k = (0, 1, 0)", "band_gap_with_spin_orbit_eV": null}, "ground_state": {"method": "r²SCAN+rVV10", "program": "dft", "energy_above_hull_meV_per_atom": 19, "band_gap_eV": 0.4, "band_gap_with_spin_orbit_eV": 0.26, "magnetic_order": "ferromagnetic", "kind_of_order_is_decided_in_this_method": false}, "notes_on_the_results": {"notes": ["Both edges belong to the majority spin.", "The remaining notes are on the crystal's structure and ground state.", "The magnetic order is undecided, since the lowest states are too close to rank with confidence.", "The gap depends on the order: in r²SCAN+rVV10 and on the same k-points, another state, with opposed spins and no net moment, has a gap that is 0.05 eV wider.", "A run with spin–orbit coupling can settle in several states, so it was started both afresh and from the saved density of a run without the coupling. The start from the density gives the values with the coupling, since it ended 42 meV per Np atom below the fresh start, which had a gap of 0.20 eV. These starts can't rule out a still lower state. Each run that read the density was on the DFT code, and its time includes a repeat of the run that saved it."]}, "run_times": {"this_property": ["HSE06 single point with band energies, 2 runs (11 atoms, 3×3×3 k-mesh, bands at 10 k-points, spin-polarised): 6.8 to 17 min each on 16 vCPUs (Intel Xeon).", "PBEsol+U single point, 2 runs (11 atoms, 12 k-points, spin-polarised): 9 s to 5.0 min each on 4 vCPUs.", "PBEsol+U search for the lowest filling of the orbitals (11 atoms, 12 k-points, spin-polarised, light settings): 53 s on 4 vCPUs (Intel Xeon).", "Together these used 6.7 vCPU-hours."]}}